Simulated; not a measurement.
{"formula": "Mg2TiO4", "space_group": "Imma", "property": "dielectric response", "method": {"name": "r²SCAN perturbation theory, at 0 K", "program": "dft"}, "notes": ["The indices and the reflectance, at normal incidence, hold well below the gap and above the vibrations, and the polarisability is by Clausius and Mossotti's relation. A single permittivity is a mean over directions, and the single index and the reflectance follow from the mean electronic permittivity. The principal indices are listed lowest first, and the birefringence is their spread.", "Tensors have x along a and y in the plane of a and b, and a Born tensor is that of the atom at its site's listed position, with a row for each direction of the field. An element's sites are numbered in the structure's order.", "The listed frequencies are harmonic, at Γ and transverse, with each degenerate set given once, and a negative one is imaginary. Stability away from Γ wasn't calculated.", "The remaining notes are on the crystal's structure and ground state.", "In a wide-gap oxide of Ti, V, Nb, Ta, Mo or W, the gap in r²SCAN is typically 0 to 15% below the measured edge of absorption, by our tests."], "caution": "Some of these results are doubtful; see the notes after them.", "structure": {"cell": {"a": 5.932, "b": 5.97, "c": 8.461}, "sites": [["Mg", "4c", 0.25, 0.25, 0.25], ["Mg", "4e", 0, 0.25, 0.636], ["Ti", "4a", 0, 0, 0], ["O", "8h", 0, 0.0147, 0.2272], ["O", "8i", 0.2247, 0.25, 0.0021]], "relaxed_in": "r²SCAN", "starting_structure": "a calculated one from the Materials Project"}, "values": {"static_permittivity": null, "electronic_permittivity": 3.87, "ionic_permittivity": null, "refractive_index": 1.97, "principal_refractive_indices": [1.817, 1.993, 2.085], "birefringence": 0.268, "reflectance_below_the_gap": 0.106, "electronic_polarisability_Å3_per_formula_unit": 8.75, "static_permittivity_tensor": null, "electronic_permittivity_tensor": [[3.3, 0, 0], [0, 4.35, 0], [0, 0, 3.97]], "born_charges_e": [{"site": "Mg1", "mean": 1.92, "tensor": [[1.98, 0, 0.69], [0, 1.86, 0], [1.13, 0, 1.92]]}, {"site": "Mg2", "mean": 2.26, "tensor": [[2.5, 0, 0], [0, 1.88, 0], [0, 0, 2.39]]}, {"site": "Ti", "mean": 4.81, "tensor": [[2.99, 0, 0], [0, 6.52, 0.36], [0, 0.31, 4.93]]}, {"site": "O1", "mean": -2.13, "tensor": [[-1.51, 0, 0], [0, -1.8, -0.04], [0, -0.02, -3.09]]}, {"site": "O2", "mean": -2.36, "tensor": [[-2.23, 0, 0.04], [0, -3.33, 0], [0.02, 0, -1.53]]}], "infrared_active_frequencies_cm-1": [-37, 187, 199, 256, 269, 295, 297, 367, 387, 388, 427, 447, 469, 502, 517, 544, 547, 579, 599, 628], "permittivity_that_each_adds": null, "other_optical_frequencies_cm-1": [44, 250, 275, 276, 280, 340, 343, 389, 392, 401, 409, 484, 498, 531, 536, 551, 586, 670, 702], "highest_polar_longitudinal_frequency_cm-1": 802}, "measured": ["Measured on Mg2TiO4 (alloy, Fd-3m): highest zone-centre phonon 728 cm⁻¹ (Raman spectroscopy).", "Measured on Mg2TiO4 (cubic, Fd-3m): refractive index 1.959 (at 589 nm)."], "ground_state": {"method": "r²SCAN", "program": "dft", "energy_above_hull_meV_per_atom": 26, "magnetic_order": "none"}, "notes_on_the_results": {"notes": ["The static permittivity is too unsure to count as a result. A polar vibration, at 37i cm⁻¹, is too near zero to tell whether the crystal would distort, since for such a vibration a real frequency under 40 cm⁻¹ can't be told from an imaginary one. From the electrons and the real vibrations alone, the static permittivity would be 9.89 along a, 15.9 along b and 13.0 along c, with a mean of 12.9. That leaves out a polar vibration that came out imaginary or at zero, so a real crystal's value may be far higher for a field along that vibration's dipole.", "The lowest optical vibration's kinetic energy is 70% Ti and 21% O, and the highest one's 100% O.", "By site, the lowest vibration's kinetic energy is 70% Ti and 13% O2.", "The structure's symmetry forbids piezoelectricity.", "The remaining notes are on the crystal's structure and ground state.", "Another structure of this formula, one from the Materials Project in space group P4_122, lies 21 meV per atom below the crystal."], "on_the_method": {"known_error": "In our tests against measurements, in r²SCAN, electronic permittivities under 5, in transition metals' compounds, were typically 10% off (4 crystals)."}}, "run_times": {"this_property": ["r²SCAN DFPT Γ-point phonons, permittivity and Born charges with their ground state (14 atoms, 4×4×4 k-mesh, further k-points of its own for the field's response): 26 s on 16 vCPUs (AMD EPYC).", "r²SCAN DFPT Γ-point phonons with their ground state (14 atoms, 6×6×6 k-mesh): 38 s on 16 vCPUs (AMD EPYC).", "Together these used 17 vCPU-minutes."]}}